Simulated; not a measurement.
{"formula": "RhPd3Cu12", "space_group": "P4/mmm", "property": "plasma frequency and Fermi velocity", "method": {"name": "r²SCAN", "program": "The DFT code and BoltzTraP2 26.3.1", "known_error": "In our tests on 28 metals, its plasma frequencies missed the measured ones by 13% in the median and were mostly too high, most of all in the magnets Fe and FeSn, at 1.7 and 2.6 times the measured."}, "notes": ["BoltzTraP2 interpolated the bands from 1710 irreducible k-points. The sums over the Fermi surface are at 300 K, without spin–orbit coupling. The plasma frequency is Drude's, unscreened. All electrons are taken to have one mean free path λ, which isn't calculated. Correlations that make electrons heavier are left out."], "values": {"plasma_frequency_eV": 5.6, "rms_fermi_velocity_1e5_m_per_s": 5.76, "resistivity_times_mean_free_path_1e-16_ohm_m2": 9.95, "lowest_plasma_frequency_eV": 5.47, "highest_plasma_frequency_eV": 5.67, "resistivity_times_mean_free_path_along_best_axis_1e-16_ohm_m2": 9.84, "resistivity_times_mean_free_path_along_worst_axis_1e-16_ohm_m2": 10.2}, "structure": {"cell": {"a": 3.66, "c": 14.719}, "sites": [["Rh", "1a", 0, 0, 0], ["Pd", "1b", 0, 0, 0.5], ["Pd", "2g", 0, 0, 0.2495], ["Cu", "1c", 0.5, 0.5, 0], ["Cu", "1d", 0.5, 0.5, 0.5], ["Cu", "2h", 0.5, 0.5, 0.2493], ["Cu", "4i", 0, 0.5, 0.1237], ["Cu", "4i", 0, 0.5, 0.3746]], "relaxed_in": "r²SCAN", "starting_structure": "a calculated one from the Alexandria database"}, "ground_state": {"method": "r²SCAN", "program": "dft", "energy_above_hull_meV_per_atom": 15, "magnetic_order": "none"}, "notes_on_the_results": {"notes": ["The plasma frequency is 5.67 eV in the ab plane and 5.47 along c, with a root mean square of 5.60. On their own k-mesh, these sums have 0.45 states per eV and atom at the Fermi level.", "The resistivity times λ is 9.84 × 10⁻¹⁶ Ω m² in the ab plane and 10.2 along c, with a harmonic mean of 9.95."]}, "run_times": {"this_property": ["r²SCAN single point with band energies, 13 runs (16 atoms, 256 k-points): from 8 s (bands at 56 k-points) to 77 s (bands at 427 k-points) on 16 vCPUs, summing to 9.6 min.", "BoltzTraP2, band interpolation and Boltzmann transport, 5 runs (16 atoms): from 8 s (11 bands, 56 irreducible k-points) to 29 s (12 bands, 1,710 irreducible k-points) on 4 vCPUs (AMD EPYC), summing to 67 s.", "Together these used 2.6 vCPU-hours."]}}